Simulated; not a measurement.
{"formula": "BaYCuS3", "space_group": "Cmcm", "property": "effective masses", "method": {"name": "r²SCAN without spin–orbit coupling or phonons, as the bare bands' conductivity masses, averaged over each edge's carriers at 300 K", "program": "The DFT code and BoltzTraP2 26.3.1", "known_error": "In our tests against HSE06 with spin–orbit coupling, r²SCAN's mean masses were 8% off for the electrons of 12 semiconductors and 13% off for the holes of nine, which were mostly too light."}, "notes": ["A carrier's mass is the harmonic mean over directions.", "The distance to the next band is the least at one k-point, among the states within 0.1 eV of the edge.", "Coordinates of k are in the reciprocal axes of the conventional cell.", "The remaining notes are on the crystal's structure and ground state.", "r²SCAN puts Cu's and Ag's filled d levels too high, so such a compound's gap is typically 0.6 to 1.1 eV too narrow, and can close."], "values": {"electron_mass_mₑ": 0.61, "electron_masses_by_direction_mₑ": {"along a": 0.37, "along b": 0.84, "along c": 0.97}, "electron_density_of_states_mass_mₑ": 0.66, "effective_density_of_conduction_states_at_300_K_per_cm3": 1.4e+19, "conduction_bottom_at": "zone-boundary point k = (0, 1, 0)", "distance_to_the_next_conduction_band_eV": 0.51, "hole_mass_mₑ": 1.0, "hole_masses_by_direction_mₑ": {"along a": 0.56, "along c": 1.5, "along b": 2.3}, "hole_density_of_states_mass_mₑ": 1.1, "effective_density_of_valence_states_at_300_K_per_cm3": 3e+19, "valence_top_at": "Γ", "distance_to_the_next_valence_band_eV": 0.04}, "structure": {"cell": {"a": 4.012, "b": 13.525, "c": 10.241}, "sites": [["Ba", "4c", 0, 0.256, 0.25], ["Y", "4a", 0, 0, 0], ["Cu", "4c", 0, 0.5321, 0.25], ["S", "4c", 0, 0.9346, 0.25], ["S", "8f", 0, 0.3687, 0.5644]], "relaxed_in": "r²SCAN", "starting_structure": "a calculated one from the Open Quantum Materials Database"}, "ground_state": {"method": "r²SCAN", "program": "dft", "energy_above_hull_meV_per_atom": 0, "magnetic_order": "none"}, "notes_on_the_results": {"notes": ["The remaining notes are on the crystal's structure and ground state.", "The crystal's relaxation began in space group Pnma with 24 atoms in the primitive cell, and ended within 0.03 Å of the higher symmetry of space group Cmcm."]}, "run_times": {"this_property": ["r²SCAN single point with band energies (12 atoms, 48 k-points, bands at 48 k-points): 18 s on 4 vCPUs (AMD EPYC).", "r²SCAN single point with band energies, 5 runs (12 atoms, 48 k-points): from 9 s (bands at 140 k-points) to 16 s (bands at 320 k-points) on 16 vCPUs (AMD EPYC), summing to 63 s.", "BoltzTraP2, band interpolation and Boltzmann transport (12 atoms, 6 bands, 567 irreducible k-points): 18 s on 4 vCPUs (AMD EPYC).", "Together these used 19 vCPU-minutes."]}}